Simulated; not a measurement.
{"formula": "Zr5Sb3As", "space_group": "P6_3/mcm", "property": "Mössbauer parameters", "of": {"nucleus": "121Sb"}, "method": {"name": "r²SCAN", "program": "dft", "known_error": "In our tests its isomer shifts missed 16 measured ones by 0.5 mm/s on average, and its quadrupole couplings missed 83 measured ones of various elements, three of them Sb's, by 10% in the median."}, "notes": ["The parameters are for atoms at rest. Velocities are for the γ ray of 37.13 keV. The coupling is eQVzz, for the ground level's tabulated quadrupole moment Q of −543 mb (Stone, IAEA, INDC(NDS)-0833, 2021).", "The isomer shift is against InSb, from the density at the nucleus by a straight line that is fitted to the measured shifts of 16 sites. In our tests that line put InSb itself at +0.47 mm/s, and not at zero. How well it ranks similar crystals hasn't been tested.", "Spin–orbit coupling is left out, which can move the gradients at and beside Sb. In our tests it moved some heavy elements' by next to nothing, and Bi's in Bi₂Se₃ by over half."], "values": {"sites": {"Sb": {"isomer_shift_mm_per_s": 1.85, "quadrupole_coupling_mm_per_s": -4.51, "Vzz_1e21_V_per_m2": 10.3, "asymmetry": 0.13, "Vzz_axis": "along c"}}}, "structure": {"cell": {"a": 8.629, "c": 5.95}, "sites": [["Zr", "4d", "1/3", "2/3", 0], ["Zr", "6g", 0.2625, 0, 0.25], ["Sb", "6g", 0.6043, 0, 0.25], ["As", "2b", 0, 0, 0]], "relaxed_in": "r²SCAN", "starting_structure": "a calculated one from the Materials Project"}, "ground_state": {"method": "r²SCAN", "program": "dft", "energy_above_hull_meV_per_atom": 23, "magnetic_order": "none"}, "notes_on_the_results": {"notes": ["By Löwdin's projections, Sb's valence shell holds 1.49 s and 3.66 p electrons, of which the p orbital along the axis of Vzz holds 1.18 electrons, and the two across it 1.24 each on average. These counts move charge from anions to cations, so they compare only between sites with like neighbours, and to about 0.03 electron. In our tests an imbalance of under 0.2 electron followed the gradient poorly. In a few test crystals an s electron was worth about −19 mm/s of shift, and a p electron +1."]}, "run_times": {"this_property": ["r²SCAN single point with electric field gradients, 2 runs (18 atoms): 13 s (324 k-points) and 17 s (704 k-points) on 16 vCPUs (AMD EPYC).", "r²SCAN single point (18 atoms, 324 k-points): 17 s on 16 vCPUs (AMD EPYC).", "Together these used 13 vCPU-minutes."]}}